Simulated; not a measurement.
{"formula": "NaCe2Br6", "space_group": "P-31m", "property": "relaxed structure and formation energy", "method": {"name": "r²SCAN+U (U = 1 eV on Ce)", "program": "dft", "known_error": "On oxides and halides of Ce and uranium in our tests, it missed measured formation enthalpies by 0.04 eV per atom on average."}, "notes": ["The hull is built from a list of measured and predicted phases of these elements, in the same method. Most of those were relaxed by a learned potential and then loosely by DFT, which in a few left the potential's cell as it was.", "The energies of the metals with a U, and of O₂, F₂ and Cl₂, each have a shift that is fitted to measured formation enthalpies.", "The formation energy is relative to bcc Na, Ce's fitted energy and solid Br₂.", "Our list of phases has no other structure of this formula, so none was compared.", "The electrons with a U may settle in several states, and this is the lowest that a search found in this cell. The moment on Ce is the spin alone, without the orbital moment, which opposes the spin and is usually larger.", "In our tests on UO₂, CeO₂ and CeF₃, the gap in r²SCAN+U was about 1 to 3 eV too narrow (against the measured gaps in Chen and Kaltsoyannis, J. Phys. Chem. C 126, 11426, 2022; Lukens et al., Chemical Science, 2023; and Itoh et al., Journal of Luminescence, 2009).", "r²SCAN+U can choose the wrong magnetic order, or give one to a crystal that really has none."], "caution": "Some of these results are doubtful; see the notes after them.", "values": {"formation_energy_eV_per_atom": -2.061, "energy_above_hull_meV_per_atom": 45, "band_gap_eV": 0.22, "gap_is_direct": true, "least_direct_gap_eV": 0.22, "density_g_per_cm3": 3.99, "volume_Å3_per_atom": 36.16, "magnetic_order": "ferromagnetic", "kind_of_order_is_decided_in_this_method": false, "net_moment_μB_per_formula_unit": 3.0, "dimensions_of_bonding": 3, "is_polar": false, "nearest_neighbours_Å": {"Ce–Br": 3.0, "Na–Br": 3.04}, "neighbours": {"Na": "6 Br at 3.04 Å [NaBr₆ octahedron, angles 86 to 94°]", "Ce": "6 Br at 3.00 Å [CeBr₆ octahedron]", "Br": "2 Ce at 3.00 Å and 1 Na at 3.04 Å"}, "lowest_mixture_of_other_formulas": [{"formula": "Ce2Br5", "space_group": "P2_1/m", "share_of_atoms": 0.778, "formation_energy_eV_per_atom": -2.192, "structure_is_from": "the Materials Project"}, {"formula": "NaBr", "space_group": "Fm-3m", "share_of_atoms": 0.222, "formation_energy_eV_per_atom": -1.807, "structure_is_from": "the Materials Project"}], "energy_above_that_mixture_meV_per_atom": 45}, "structure": {"cell": {"a": 7.565, "c": 6.566}, "sites": [["Na", "1a", 0, 0, 0], ["Ce", "2d", "1/3", "2/3", 0.5], ["Br", "6k", 0.3397, 0, 0.2475]], "relaxed_in": "r²SCAN+U (U = 1 eV on Ce)", "before_relaxation": {"source": "a guess, made by putting other elements into a known structure and scaling its cell", "space_group": "P-31m", "cell": {"a": 7.218, "c": 7.626}, "sites": [["Na", "1a", 0, 0, 0], ["Ce", "2d", "1/3", "2/3", 0.5], ["Br", "6k", 0.3729, 0, 0.284]]}}, "notes_on_the_results": {"notes": ["DFT reaches this structure both by itself and after a learned potential has taken the relaxation's first steps. No distortion of lower symmetry was looked for, except any that an order of spins or orbitals brings, so the crystal may be unstable against one.", "The crystal's relaxation moved far from the starting structure.", "Through its 6 Br, Na shares corners with 12 Ce. Through its 6 Br, Ce shares edges with 3 Ce, and corners with 6 Na.", "The magnetic order is undecided, since the lowest states are too close to rank with confidence.", "In its magnetic order, a distortion strains the crystal by up to 1.1% and shifts atoms by up to 0.08 Å, which is averaged out in the structure that is given. Before that averaging, Ce has 6 Br (2 at 2.97, 2 at 3.00 and 2 at 3.02 Å).", "Occupations of the f shells' natural orbitals, out of 1 for each spin, with U = 1 eV on Ce: Ce, majority 0.99, 0.36, 0.02, 0.01, 0.00 × 3 and minority 0.01 × 3, 0.00 × 4.", "The band gap is direct, at M. Both edges of the gap belong to the majority spin. The valence bands are as high at A, to within 0.01 eV."]}, "run_times": {"relaxation_and_ground_state": ["The learned potential PET-MAD, first guess at the structure, which DFT may not use (9 atoms): 14 s on 4 vCPUs (AMD EPYC).", "r²SCAN+U single point, 27 runs: from 24 s (9 atoms, 16 k-points, spin-polarised, light settings) to 17 min (9 atoms, 36 k-points, spin-polarised) on 4 vCPUs (Intel Xeon), summing to 1.8 h.", "r²SCAN+U single point, 33 runs (spin-polarised): from 21 s (9 atoms, 96 k-points, light settings) to 18 min (36 atoms, 20 k-points, light settings) on 16 vCPUs (Intel Xeon), summing to 59 min.", "r²SCAN+U search for the lowest filling of the orbitals, 7 runs (spin-polarised, light settings): from 40 s (9 atoms, 8 k-points) to 4.5 min (9 atoms, 12 k-points) on 4 vCPUs (Intel Xeon), summing to 17 min.", "r²SCAN+U relaxation, 19 runs (spin-polarised): from 60 s (9 atoms, 36 k-points, 3 steps) to 51 min (36 atoms, 48 k-points, 2 steps) on 16 vCPUs (Intel Xeon), summing to 3.4 h.", "r²SCAN+U relaxation, 2 runs (spin-polarised): 13 min (18 atoms, 96 k-points, 2 steps) and 69 min (36 atoms, 18 k-points, 8 steps) on 32 vCPUs (Intel Xeon).", "r²SCAN+U relaxation, with its SCF unconverged, 2 runs (spin-polarised): 10 min (36 atoms, 18 k-points) and 14 min (18 atoms, 96 k-points, 1 step) on 16 vCPUs (Intel Xeon).", "r²SCAN+U single point with band energies, 2 runs (9 atoms, 192 k-points, spin-polarised): 72 s (bands at 125 k-points) and 92 s (bands at 34 k-points) on 16 vCPUs (Intel Xeon).", "Together these used 129 vCPU-hours."]}}